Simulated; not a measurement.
{"formula": "Ca3Sb2Te2S4", "space_group": "R-3m", "property": "Mössbauer parameters", "of": {"nucleus": "121Sb"}, "method": {"name": "r²SCAN+rVV10", "program": "dft", "known_error": "In our tests its isomer shifts missed 16 measured ones by 0.5 mm/s on average, and its quadrupole couplings missed 83 measured ones of various elements, three of them Sb's, by 10% in the median."}, "notes": ["The parameters are for atoms at rest. Velocities are for the γ ray of 37.13 keV. The coupling is eQVzz, for the ground level's tabulated quadrupole moment Q of −543 mb (Stone, IAEA, INDC(NDS)-0833, 2021).", "The isomer shift is against InSb, from the density at the nucleus by a straight line that is fitted to the measured shifts of 16 sites. In our tests that line put InSb itself at +0.47 mm/s, and not at zero. How well it ranks similar crystals hasn't been tested.", "Spin–orbit coupling is left out, which can move the gradients at and beside Sb and Te. In our tests it moved some heavy elements' by next to nothing, and Bi's in Bi₂Se₃ by over half.", "The remaining notes are on the crystal's structure and ground state.", "The gap in r²SCAN+rVV10 is typically 20 to 30% too narrow, by our tests.", "With spin–orbit coupling a gap in r²SCAN+rVV10 is usually too narrow, so it needn't be nearer the real one than the gap without."], "caution": "The crystal's structure or ground state is in some doubt; see the notes after the results.", "values": {"sites": {"Sb": {"isomer_shift_mm_per_s": -7.35, "quadrupole_coupling_mm_per_s": -0.24, "Vzz_1e21_V_per_m2": 0.54, "asymmetry": 0, "Vzz_axis": "along c"}}}, "structure": {"cell": {"a": 4.083, "c": 60.004}, "sites": [["Ca", "3a", 0, 0, 0], ["Ca", "6c", 0, 0, 0.2794], ["Sb", "6c", 0, 0, 0.4433], ["Te", "6c", 0, 0, 0.1939], ["S", "6c", 0, 0, 0.0804], ["S", "6c", 0, 0, 0.3603]], "relaxed_in": "r²SCAN+rVV10", "starting_structure": "a calculated one, made by putting other elements into a structure from the Materials Project or the Crystallography Open Database and relaxing it with the learned potential PET-OMat"}, "ground_state": {"method": "r²SCAN+rVV10", "program": "dft", "energy_above_hull_meV_per_atom": 31, "magnetic_order": "none"}, "notes_on_the_results": {"notes": ["By Löwdin's projections, Sb's valence shell holds 1.94 s and 2.55 p electrons, of which the p orbital along the axis of Vzz holds 0.85 electrons, and the two across it 0.85 each on average. These counts move charge from anions to cations, so they compare only between sites with like neighbours, and to about 0.03 electron. In our tests an imbalance of under 0.2 electron followed the gradient poorly. In a few test crystals an s electron was worth about −19 mm/s of shift, and a p electron +1.", "The remaining notes are on the crystal's structure and ground state.", "The crystal's relaxation moved far from the starting structure."]}, "run_times": {"this_property": ["r²SCAN+rVV10 single point with electric field gradients (11 atoms, 169 k-points): 20 s on 4 vCPUs (AMD EPYC).", "r²SCAN+rVV10 single point (11 atoms, 169 k-points): 24 s on 4 vCPUs (AMD EPYC).", "Together these used 2.9 vCPU-minutes."]}}